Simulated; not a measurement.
{"formula": "Rb2TlSbO4", "space_group": "I-4", "property": "refractive index and optical absorption", "method": {"name": "r²SCAN by independent particles, moved to HSE06's gap, without excitons, local fields, phonons or spin–orbit coupling", "program": "dft", "known_error": "In our tests on 54 crystals with direct gaps over 1.2 eV, it missed the refractive index measured below the gap by 3% on average, while Abbe numbers were about a quarter too high, and absorption near the edge was often only half the measured."}, "notes": ["If p, d or f levels of Tl and Sb form a band edge, spin–orbit coupling mixes them, which can brighten a weak or forbidden transition, though not one that parity forbids.", "The onsets share the error of HSE06's gap. In our tests on 31 oxides and halides of Zn, Cd, Ga, In, Ge, Sn or Sb, HSE06's gap was nearly always narrower than the measured one, by 0.55 eV on average.", "Coordinates of k are in the reciprocal axes of the conventional cell.", "The remaining notes are on the crystal's structure and ground state.", "The gap in r²SCAN is typically 20 to 30% too narrow, by our tests.", "With spin–orbit coupling a gap in r²SCAN is usually too narrow, so it needn't be nearer the real one than the gap without."], "caution": "Some of these results are doubtful; see the notes after them.", "values": {"refractive_index_at_long_wavelengths": 1.85, "electronic_permittivity": 3.42, "refractive_index_at_589_nm": 1.92, "refractive_index_at_589_nm_by_polarisation": {"across c": 1.94, "along c": 1.88}, "birefringence_at_long_wavelengths": 0.054, "birefringence_at_589_nm": 0.062, "abbe_number": 14, "onset_of_direct_absorption_at_1_per_μm_eV": 3.88, "onset_above_band_gap_eV": 0.19, "onset_of_direct_absorption_at_10_per_μm_eV": 3.9, "direct_absorption_at_589_nm_per_μm": 0, "efficiency_of_an_ideal_solar_cell_0.5_μm_thick_by_direct_absorption_percent": 0.1}, "structure": {"cell": {"a": 6.805, "c": 7.738}, "sites": [["Rb", "2a", 0, 0, 0], ["Rb", "2c", 0, 0.5, 0.25], ["Tl", "2b", 0, 0, 0.5], ["Sb", "2d", 0, 0.5, 0.75], ["O", "8g", 0.1545, 0.3312, 0.6113]], "relaxed_in": "r²SCAN", "starting_structure": "a calculated one from the Alexandria database"}, "ground_state": {"method": "r²SCAN", "program": "dft", "energy_above_hull_meV_per_atom": 79, "magnetic_order": "none"}, "notes_on_the_results": {"notes": ["Every transition is moved up by 0.70 eV, which makes the least direct gap 3.88 eV, as in HSE06. The band gap in HSE06 is 3.68 eV, and without phonons nothing is absorbed between the two.", "The transition across r²SCAN's least direct gap, at a point near k = (0.01, 0.01, 0.64), is weak: its Kane energy 2|p|²/m is 0.83 eV, as a mean over polarisations (0.00 across c and 2.5 along c). The first transition at that point whose mean Kane energy is 1 eV or more lies 1.72 eV higher. But absorption is strong just above that gap, so the transition across the least direct gap doesn't describe the edge.", "Up to 11 eV, the mean ε₂, smoothed by 0.1 eV, has 5 peaks, of which the lowest in energy and the most prominent are 7.0 at 4.0 eV, 4.2 at 5.8 eV, 2.5 at 7.6 eV and 3.5 at 9.5 eV.", "Spin–orbit coupling, which is left out, narrows the least direct gap by 0.12 eV, and may move the onsets by as much."]}, "run_times": {"this_property": ["HSE06 single point with band energies (8 atoms, 3×3×3 k-mesh, bands at 6 k-points): 24 s on 16 vCPUs (Intel Xeon).", "r²SCAN single point with independent-particle optics (8 atoms, 96 k-points, 48-point k-mesh for the optics, 70 bands, k·p interpolation between the k-points): 37 s on 4 vCPUs (Intel Xeon).", "r²SCAN single point with independent-particle optics (8 atoms, 96 k-points, 1 k-point for the optics, 16 empty bands): 16 s on 4 vCPUs (Intel Xeon).", "Together these used 9.9 vCPU-minutes."]}}